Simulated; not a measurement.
{"formula": "SrScGa2", "space_group": "P4/mmm", "property": "plasma frequency and Fermi velocity", "method": {"name": "r²SCAN", "program": "The DFT code and BoltzTraP2 26.3.1", "known_error": "In our tests on 28 metals, its plasma frequencies missed the measured ones by 13% in the median and were mostly too high, most of all in the magnets Fe and FeSn, at 1.7 and 2.6 times the measured."}, "notes": ["BoltzTraP2 interpolated the bands from 216 irreducible k-points. The sums over the Fermi surface are at 300 K, without spin–orbit coupling. The plasma frequency is Drude's, unscreened. All electrons are taken to have one mean free path λ, which isn't calculated. Correlations that make electrons heavier are left out."], "structure": {"cell": {"a": 3.615, "c": 7.133}, "sites": [["Sr", "1a", 0, 0, 0], ["Sc", "1b", 0, 0, 0.5], ["Ga", "2h", 0.5, 0.5, 0.3052]], "relaxed_in": "r²SCAN", "starting_structure": "a calculated one from the Alexandria database"}, "values": {"plasma_frequency_eV": 4.47, "rms_fermi_velocity_1e5_m_per_s": 6.08, "resistivity_times_mean_free_path_1e-16_ohm_m2": 15.9, "lowest_plasma_frequency_eV": 3.48, "highest_plasma_frequency_eV": 4.89, "resistivity_times_mean_free_path_along_best_axis_1e-16_ohm_m2": 13.4, "resistivity_times_mean_free_path_along_worst_axis_1e-16_ohm_m2": 25.7}, "ground_state": {"method": "r²SCAN", "program": "dft", "energy_above_hull_meV_per_atom": 76, "magnetic_order": "none"}, "notes_on_the_results": {"notes": ["The plasma frequency is 4.89 eV in the ab plane and 3.48 along c, with a root mean square of 4.47. On their own k-mesh, these sums have 0.48 states per eV and atom at the Fermi level.", "The resistivity times λ is 13.4 × 10⁻¹⁶ Ω m² in the ab plane and 25.7 along c, with a harmonic mean of 15.9."]}, "run_times": {"this_property": ["r²SCAN single point with band energies, 3 runs (4 atoms, 486 k-points): from 9 s (bands at 90 k-points) to 16 s (bands at 320 k-points) on 4 vCPUs (AMD EPYC), summing to 37 s.", "BoltzTraP2, band interpolation and Boltzmann transport, 2 runs (4 atoms, 5 bands): 9 s (90 irreducible k-points) and 9 s (216 irreducible k-points) on 4 vCPUs (AMD EPYC).", "Together these used 3.7 vCPU-minutes."]}}